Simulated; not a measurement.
{"formula": "ErCu(TeO3)2Cl", "space_group": "P2_1/c", "property": "Bader charges", "method": {"name": "r²SCAN+U (U = 3 eV on Cu), with Bader's analysis of the density", "program": "our DFT code", "known_error": "In our tests on ten compounds of lanthanides with 4f in the core, our DFT code's charge on the lanthanide was 0.03 to 0.08 e higher than VASP's, and no other element's differed by more."}, "notes": ["Sites are numbered by element in the order of the structure's list, and are given only where an element's atoms differ by 0.05 e or more.", "A Bader charge is not an oxidation state: in a salt it's usually smaller, and in an alloy it also counts how the atoms share the space.", "Our own script averages the atoms' charges, and gives any maximum of the density on a bond between two like atoms of a non-metal or metalloid to those atoms.", "The values leave out spin–orbit coupling.", "The remaining notes are on the crystal's structure and ground state.", "Er is calculated as trivalent, with its 4f electrons held in the core, so their moment and levels are left out. Its PAW file is pslibrary's, regenerated with an added f projector that was set by agreement with VASP.", "In our tests on ten oxides and oxychlorides of divalent Cu, the gap in r²SCAN with a U missed measured ones by 0.4 eV on average, and was from 1.0 too narrow to 0.4 too wide.", "The ground state leaves out spin–orbit coupling, which may narrow its gap.", "r²SCAN+U can choose the wrong magnetic order, or give one to a crystal that really has none."], "structure": {"cell": {"a": 5.37, "b": 14.869, "c": 9.101, "beta": 98.68}, "sites": [["Er", "4e", 0.2454, 0.0867, 0.4744], ["Cu", "4e", 0.2296, 0.2239, 0.1738], ["Te", "4e", 0.2511, 0.6509, 0.7802], ["Te", "4e", 0.2719, 0.589, 0.2932], ["Cl", "4e", 0.2214, 0.106, 0.9526], ["O", "4e", 0.0025, 0.1739, 0.6025], ["O", "4e", 0.0259, 0.6773, 0.2216], ["O", "4e", 0.1252, 0.517, 0.1352], ["O", "4e", 0.3797, 0.5437, 0.8735], ["O", "4e", 0.4685, 0.1399, 0.2973], ["O", "4e", 0.487, 0.2118, 0.5945]], "relaxed_in": "r²SCAN+U (U = 3 eV on Cu)", "starting_structure": "a measured one from the Crystallography Open Database"}, "values": {"mean_charges_e": {"Er": 2.3, "Cu": 1.23, "Te": 2.37, "Cl": -0.74, "O": -1.25}, "charges_of_unlike_sites_e": {"O1": -1.23, "O2": -1.24, "O3": -1.29, "O4": -1.3, "O5": -1.24, "O6": -1.23}, "mean_basin_volumes_Å3": {"Er": 12.3, "Cu": 10.7, "Te": 20.4, "Cl": 32.0, "O": 14.0}}, "ground_state": {"method": "r²SCAN+U", "program": "our DFT code", "energy_above_hull_meV_per_atom": 0, "magnetic_order_without_4f_moments": "antiferromagnetic"}, "run_times": {"this_property": ["Our DFT code, r²SCAN+U single point with Bader charges (88 atoms, 32 k-points, spin-polarised): 3.5 min on 32 vCPUs (AMD EPYC)."]}}